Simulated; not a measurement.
{"material": "amorphous SiO₂/largely crystalline HfO₂ with an oxide layer of 50% Ca and 50% Ce, at 10.9×10¹⁴ cations/cm²", "family": "thinner and thicker dipole layers between amorphous silica and largely crystalline hafnia", "design": {"dopant": "Ca", "codopant": "Ce", "share": 50, "cations": 12}, "added_cations_1e14_per_cm2": {"Ca": 5.44, "Ce": 5.44}, "method": "Learned potentials made this structure. NEP89 quenched the two films, and PET-MAD relaxed them, and then, with every mass set to 25 u, melted the middle of the stack at 5000 K, held it at 3200 K for 4.5 ps, cooled it to 1400 K in 9 ps and then to 100 K, and relaxed it. r²SCAN at 500 eV (PAW, Γ point, dipole correction) then relaxed it for up to 12 steps, towards 0.12 eV/Å. Atoms tagged 0 stayed where the potentials put them, and those tagged 2 moved as one body. The undoped stacks' and crystalline oxides' values were calculated beforehand in the DFT code, with the same PAW files. A threshold shift is the vacuum step of a blank, which is the same stack with a layer of HfO₂, less this stack's. The blank's layer has as many cations as this one. What HSE06 adds to the blank is taken from a blank with eight. No cell was tested for whether bonds still join the silica to the hafnia.", "check_against_measurements": "At this dose the method failed its check. With La, Al and Y, mean shifts from the blank were 0.37 V off, where predicting no shift gives 0.29, though the three came out in the measured order. From the stack with no layer, which wasn't the check's zero, they were 0.20 V off. The measured values were interpolated or scaled from other doses, and the other elements and quantities are unchecked at this one. No measured shift was compared for Ca. No measured shift was compared for Ce.", "limits": "There is no silicon channel, gate metal or fixed charge, and the layer was put at the interface by hand. The potentials have no explicit long-range electrostatics. PET-MAD's energies favour large dipoles more than r²SCAN's do, so it probably exaggerates differences between layers. The slab's free faces can set its gap. The melt's height is fixed by an assumed volume for each oxide, which the added thickness mostly repeats.", "note": "This is one small glass. Its step scatters from glass to glass by 0.6 to 1.2 V, depending on the layer, so only the mean of many is a prediction. A state's shares are as the DFT code divides it among the atoms, and another division would give other shares.", "zero_of_the_shifts": "The blank only adds HfO₂ to HfO₂, which should shift nothing, yet its vacuum step lies 0.41 ± 0.05 V from that of the stack with no layer, for an unknown cause. So the zero of these shifts is unsure by about that much, and those from the blank were mostly more negative than the measured ones.", "threshold_shift_of_all_cells_V": {"mean": -0.842, "standard_error": 0.06, "cells": 122, "mean_from_the_stack_with_no_layer": -0.416}, "r2SCAN": {"vacuum_step_hafnia_less_silica_eV": -0.811, "slab_gap_eV": 1.208, "highest_filled_state_shares": {"O": 0.95, "Si": 0.0, "Hf": 0.05, "Ca": 0.0, "Ce": 0.0}, "lowest_empty_state_shares": {"O": 0.03, "Si": 0.0, "Hf": 0.0, "Ca": 0.0, "Ce": 0.97}, "threshold_shift_V": -1.12, "largest_force_left_eV_per_angstrom": 1.137, "dopants": {"Ca": {"effective_coordination_number": 4.73, "oxygen_bond_angstrom": 2.344, "share_of_its_oxygens_on_Si": 0.46, "share_of_its_oxygens_on_Hf": 0.42}, "Ce": {"effective_coordination_number": 4.42, "oxygen_bond_angstrom": 2.195, "share_of_its_oxygens_on_Si": 0.48, "share_of_its_oxygens_on_Hf": 0.33}}, "Si_O_Si_bridges": 40, "oxygens_on_one_Si": 16, "O_O_bonds": 0}, "structure_from_the_learned_potentials": {"cell_angstrom": [10.5, 10.5, 30.0], "elements": "O O O Si O Si O Si O O O Si Si O Si O Si O O Si O O O Si Si O O O Si Si O Si O Si O Si O Si O Si O O Si O Si O O O O Si O O O O O O O O O O Si O Si O Si O O O O O Si O O O O O Hf O Hf Hf Hf Hf O O O O Hf O O Hf O O Hf O O Hf O O Hf O O O Hf O O O O Hf O Hf Hf O O O Hf O Hf O Hf O Hf O O Hf O O O O O O O O O O Hf Hf O Hf O Hf O O Hf O Ca O Ca O O Ce Ca O O O Ce Ce O Ce Ca O O O O O O O Ce Ca O O Ce Ca O O", "tags": "000101100101110000010110110111000110101010011011010010101100001101010001111121112211212122222212221121112121221222111212111222212112112122122112111111111111111111111111111111", "positions_angstrom": [[5.747, 2.725, 7.538], [1.735, 3.892, 5.57], [0.318, 4.396, 7.716], [6.225, 3.048, 9.054], [6.294, 5.914, 7.399], [10.019, 4.22, 13.977], [1.746, 4.04, 9.994], [0.259, 4.372, 6.089], [9.318, 0.576, 5.308], [7.375, 4.048, 12.008], [5.131, 6.697, 5.303], [1.137, 8.951, 12.002], [0.695, 4.986, 9.184], [3.278, 3.244, 15.077], [8.843, 1.992, 5.968], [10.344, 5.91, 5.686], [7.461, 5.685, 8.501], [9.013, 8.357, 5.948], [1.593, 8.544, 7.672], [7.591, 8.982, 12.775], [6.5, 4.325, 5.348], [5.608, 8.745, 9.787], [2.674, 8.923, 12.436], [5.953, 2.95, 5.949], [1.634, 7.981, 9.211], [6.753, 10.091, 13.58], [3.918, 0.04, 8.535], [9.828, 5.143, 10.004], [9.904, 7.333, 14.146], [4.279, 8.961, 8.876], [9.634, 3.344, 5.478], [9.035, 6.769, 6.15], [1.346, 0.962, 8.341], [4.245, 3.791, 13.891], [8.71, 1.496, 12.194], [6.416, 5.857, 5.769], [0.713, 8.487, 10.454], [2.049, 9.017, 6.19], [6.8, 1.978, 10.068], [10.226, 0.905, 8.371], [7.068, 6.51, 9.825], [4.352, 7.884, 7.641], [3.193, 3.701, 6.298], [1.51, 6.391, 9.045], [5.98, 7.384, 10.64], [0.735, 9.336, 5.332], [3.076, 8.407, 9.773], [10.305, 7.274, 15.7], [9.304, 1.963, 7.537], [9.498, 0.326, 11.457], [8.743, 6.346, 7.723], [9.842, 10.011, 7.645], [3.566, 5.148, 13.233], [4.4, 3.028, 5.385], [0.424, 10.413, 12.112], [3.531, 5.275, 6.779], [4.974, 3.877, 9.682], [5.673, 4.07, 14.601], [7.236, 1.981, 5.633], [2.794, 10.474, 6.297], [9.833, 9.723, 6.044], [7.792, 6.409, 5.195], [1.888, 3.417, 15.96], [9.081, 4.272, 17.395], [3.943, 6.858, 6.405], [9.763, 0.937, 9.932], [7.516, 4.09, 8.818], [0.449, 7.932, 13.093], [2.828, 7.73, 5.592], [3.059, 2.506, 7.42], [2.815, 0.906, 7.65], [4.699, 6.525, 11.135], [2.058, 0.324, 20.866], [3.799, 2.796, 19.148], [8.918, 9.097, 17.262], [0.227, 0.077, 19.102], [0.36, 5.687, 24.375], [8.107, 1.103, 16.186], [9.17, 4.056, 19.499], [0.34, 1.463, 20.691], [2.111, 8.352, 23.27], [7.359, 5.688, 24.375], [0.334, 8.002, 19.081], [5.682, 3.825, 17.363], [7.361, 6.94, 22.791], [3.8, 0.097, 19.102], [9.11, 8.351, 23.273], [5.604, 2.825, 21.094], [7.358, 4.216, 22.987], [5.607, 3.1, 23.277], [0.359, 9.466, 22.987], [9.108, 4.54, 24.802], [7.361, 0.435, 24.381], [7.358, 1.689, 22.799], [1.962, 9.524, 17.323], [0.36, 0.434, 24.381], [5.614, 9.788, 24.802], [2.11, 4.538, 24.805], [2.126, 4.123, 19.277], [2.113, 2.855, 21.122], [7.362, 9.469, 22.984], [5.557, 0.315, 20.844], [7.341, 6.661, 20.69], [9.074, 0.313, 20.937], [5.604, 1.732, 24.753], [5.628, 8.104, 21.039], [2.108, 6.98, 24.743], [0.373, 6.692, 20.658], [5.609, 6.983, 24.745], [3.858, 5.688, 24.373], [5.593, 4.068, 19.402], [3.856, 4.214, 22.985], [9.108, 9.786, 24.805], [9.111, 1.73, 24.753], [2.053, 9.379, 19.38], [7.412, 7.896, 19.054], [5.53, 9.404, 19.341], [2.107, 1.728, 24.756], [9.046, 9.353, 19.457], [5.607, 4.542, 24.799], [3.801, 1.481, 20.685], [5.612, 5.556, 20.893], [9.115, 2.813, 21.157], [2.107, 3.097, 23.28], [0.359, 6.939, 22.79], [3.86, 6.94, 22.79], [2.112, 9.786, 24.8], [0.385, 2.842, 19.2], [9.112, 6.981, 24.747], [9.1, 8.091, 21.099], [2.076, 8.077, 21.096], [0.359, 1.688, 22.798], [2.129, 5.557, 20.754], [8.485, 8.202, 13.965], [9.108, 3.1, 23.279], [3.877, 6.7, 20.609], [3.856, 1.689, 22.798], [5.612, 8.352, 23.271], [0.282, 5.417, 19.009], [3.862, 0.435, 24.38], [3.864, 9.468, 22.987], [7.408, 5.309, 19.108], [7.337, 1.406, 20.663], [0.36, 4.214, 22.988], [1.676, 7.207, 16.982], [6.684, 7.817, 12.062], [7.167, 5.582, 13.711], [7.442, 2.757, 19.143], [8.63, 3.662, 14.603], [8.746, 6.548, 17.4], [3.495, 0.653, 16.977], [0.738, 4.104, 15.031], [3.79, 8.065, 19.107], [3.964, 5.357, 18.995], [7.471, 3.3, 16.41], [7.242, 9.757, 16.035], [2.184, 4.43, 17.196], [8.91, 3.422, 10.954], [4.868, 5.724, 16.369], [5.508, 9.772, 17.175], [7.338, 5.941, 16.18], [3.151, 6.99, 15.421], [9.129, 5.55, 20.943], [9.547, 5.813, 13.712], [8.536, 9.508, 11.559], [4.366, 2.875, 12.549], [3.922, 7.448, 13.573], [6.43, 1.781, 12.312], [5.631, 7.126, 14.524], [7.336, 10.463, 19.133], [3.568, 4.514, 11.012], [0.078, 0.358, 16.89], [1.605, 1.898, 16.42], [10.411, 3.671, 12.539]]}, "structure_after_r2SCAN": {"cell_angstrom": [10.5, 10.5, 30.0], "elements": "O O O Si O Si O Si O O O Si Si O Si O Si O O Si O O O Si Si O O O Si Si O Si O Si O Si O Si O Si O O Si O Si O O O O Si O O O O O O O O O O Si O Si O Si O O O O O Si O O O O O Hf O Hf Hf Hf Hf O O O O Hf O O Hf O O Hf O O Hf O O Hf O O O Hf O O O O Hf O Hf Hf O O O Hf O Hf O Hf O Hf O O Hf O O O O O O O O O O Hf Hf O Hf O Hf O O Hf O Ca O Ca O O Ce Ca O O O Ce Ce O Ce Ca O O O O O O O Ce Ca O O Ce Ca O O", "tags": "000101100101110000010110110111000110101010011011010010101100001101010001111121112211212122222212221121112121221222111212111222212112112122122112111111111111111111111111111111", "positions_angstrom": [[5.747, 2.725, 7.538], [1.735, 3.892, 5.57], [0.318, 4.396, 7.716], [6.147, 3.128, 9.057], [6.294, 5.914, 7.399], [9.505, 4.418, 13.985], [1.625, 4.002, 9.986], [0.259, 4.372, 6.089], [9.318, 0.576, 5.308], [7.133, 4.268, 11.966], [5.131, 6.697, 5.303], [0.967, 9.076, 11.933], [0.614, 5.004, 9.19], [2.802, 3.545, 14.941], [8.843, 1.992, 5.968], [10.344, 5.91, 5.686], [7.461, 5.685, 8.501], [9.013, 8.357, 5.948], [1.593, 8.544, 7.672], [7.507, 9.148, 12.54], [6.5, 4.325, 5.348], [5.582, 8.73, 9.794], [2.494, 9.147, 12.4], [5.953, 2.95, 5.949], [1.609, 8.0, 9.208], [6.574, 10.265, 13.172], [3.918, 0.04, 8.535], [9.739, 5.208, 9.96], [9.715, 7.566, 14.066], [4.261, 8.957, 8.878], [9.634, 3.344, 5.478], [9.035, 6.769, 6.15], [1.346, 0.962, 8.341], [3.696, 4.327, 13.844], [8.569, 1.586, 12.18], [6.416, 5.857, 5.769], [0.653, 8.63, 10.367], [2.049, 9.017, 6.19], [6.597, 2.099, 10.166], [10.226, 0.905, 8.371], [7.021, 6.498, 9.809], [4.352, 7.884, 7.641], [3.193, 3.701, 6.298], [1.483, 6.397, 9.128], [5.958, 7.374, 10.638], [0.735, 9.336, 5.332], [3.064, 8.382, 9.782], [10.141, 7.65, 15.61], [9.304, 1.963, 7.537], [9.351, 0.459, 11.39], [8.743, 6.346, 7.723], [9.842, 10.011, 7.645], [2.743, 5.375, 12.922], [4.4, 3.028, 5.385], [0.226, 10.505, 12.136], [3.531, 5.275, 6.779], [4.916, 4.075, 9.532], [4.923, 5.218, 14.5], [7.236, 1.981, 5.633], [2.794, 10.474, 6.297], [9.833, 9.723, 6.044], [7.792, 6.409, 5.195], [1.422, 3.58, 15.869], [8.391, 4.665, 17.139], [3.943, 6.858, 6.405], [9.734, 1.058, 9.907], [7.516, 4.09, 8.818], [0.322, 7.968, 12.961], [2.828, 7.73, 5.592], [3.059, 2.506, 7.42], [2.815, 0.906, 7.65], [4.696, 6.563, 11.248], [1.48, 0.724, 20.586], [3.254, 3.212, 18.952], [8.319, 9.574, 16.906], [-0.31, 0.481, 18.758], [-0.243, 6.088, 24.112], [6.206, 1.489, 15.544], [8.535, 4.466, 19.237], [-0.248, 1.856, 20.411], [1.508, 8.752, 23.007], [6.755, 6.089, 24.112], [-0.293, 8.416, 18.791], [5.128, 4.373, 17.126], [6.757, 7.341, 22.528], [3.261, 0.479, 18.82], [8.506, 8.752, 23.01], [5.048, 3.212, 20.842], [6.754, 4.617, 22.724], [5.003, 3.501, 23.014], [-0.245, 9.867, 22.724], [8.504, 4.941, 24.539], [6.757, 0.836, 24.118], [6.754, 2.09, 22.536], [1.562, 9.696, 17.071], [-0.244, 0.836, 24.118], [5.01, 10.189, 24.539], [1.506, 4.939, 24.541], [1.565, 4.442, 19.096], [1.524, 3.233, 20.869], [6.758, 9.87, 22.721], [4.967, 0.691, 20.623], [6.753, 7.066, 20.436], [8.51, 0.72, 20.628], [5.001, 2.133, 24.49], [5.045, 8.482, 20.767], [1.504, 7.381, 24.479], [-0.254, 7.126, 20.407], [5.006, 7.384, 24.482], [3.254, 6.088, 24.11], [4.994, 4.492, 19.186], [3.252, 4.615, 22.722], [8.504, 10.188, 24.542], [8.507, 2.131, 24.49], [1.491, 9.764, 19.134], [6.91, 8.283, 18.785], [4.972, 9.758, 19.109], [1.503, 2.129, 24.492], [8.453, 9.791, 19.15], [5.003, 4.943, 24.536], [3.242, 1.846, 20.438], [4.997, 5.949, 20.676], [8.477, 3.21, 20.879], [1.504, 3.498, 23.017], [-0.245, 7.34, 22.526], [3.256, 7.341, 22.526], [1.508, 10.186, 24.537], [-0.222, 3.294, 18.982], [8.508, 7.382, 24.484], [8.515, 8.516, 20.829], [1.453, 8.487, 20.83], [-0.244, 2.088, 22.535], [1.487, 5.964, 20.468], [8.416, 8.565, 13.801], [8.504, 3.501, 23.016], [3.27, 7.08, 20.383], [3.253, 2.09, 22.534], [5.008, 8.752, 23.008], [-0.404, 5.892, 18.685], [3.258, 0.836, 24.117], [3.26, 9.868, 22.723], [6.775, 5.703, 18.895], [6.735, 1.799, 20.413], [-0.244, 4.616, 22.724], [1.483, 7.318, 16.976], [6.753, 7.8, 12.008], [6.856, 5.938, 13.564], [6.83, 3.117, 18.831], [8.038, 3.915, 14.489], [8.464, 7.032, 17.218], [3.124, 0.763, 16.62], [0.165, 4.196, 15.059], [3.179, 8.414, 18.876], [3.369, 5.788, 18.744], [6.812, 3.452, 16.344], [6.478, 9.748, 15.567], [1.608, 4.638, 17.074], [8.681, 3.56, 10.956], [4.783, 6.532, 16.461], [4.911, 9.705, 16.98], [7.01, 6.896, 15.903], [2.88, 7.12, 15.308], [8.538, 5.957, 20.684], [9.197, 6.058, 13.766], [8.424, 9.62, 11.291], [4.249, 3.316, 12.657], [3.546, 7.551, 13.469], [6.293, 2.001, 12.512], [5.264, 8.227, 14.497], [6.715, 10.868, 18.886], [3.459, 4.604, 10.882], [-0.213, 0.291, 16.491], [1.22, 2.026, 16.252], [10.021, 3.889, 12.581]]}, "run_times": ["melt and quench of 2 cells with the learned potential PET-MAD, 64 runs (174 atoms): 2,897 to 6,172 s each on 4 vCPUs (AMD EPYC, Intel Xeon).", "r²SCAN relaxation, 128 runs (174 atoms): 492 to 6,508 s each on 16 vCPUs (AMD EPYC, Intel Xeon).", "HSE06 single point, 3 runs (174 atoms): 1,021 to 1,399 s each on 16 vCPUs (Intel Xeon)."]}